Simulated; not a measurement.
{"formula": "PbVO2(PO4)", "space_group": "P2_1/c", "property": "Bader charges", "method": {"name": "r²SCAN, with Bader's analysis of the density", "program": "our DFT code", "known_error": "In our tests on over 100 crystals, our DFT code's and VASP's mean charges of an element differed by 0.01 e in the median, and by about 0.3 e at most, in perchlorates, where our DFT code's match a calculation with all the electrons."}, "notes": ["Sites are numbered by element in the order of the structure's list, and are given only where an element's atoms differ by 0.05 e or more.", "A Bader charge is not an oxidation state: in a salt it's usually smaller, and in an alloy it also counts how the atoms share the space.", "Our own script averages the atoms' charges, and gives any maximum of the density on a bond between two like atoms of a non-metal or metalloid to those atoms.", "The values leave out spin–orbit coupling.", "The remaining notes are on the crystal's structure and ground state.", "In our tests on thirteen oxides of pentavalent V, the gap in r²SCAN was from 13% narrower than the measured one to 30% wider, and more often wider."], "values": {"mean_charges_e": {"Pb": 1.59, "V": 2.32, "P": 3.86, "O": -1.3}, "charges_of_unlike_sites_e": {"O1": -0.9, "O2": -1.51, "O3": -1.45, "O4": -0.96, "O5": -1.45, "O6": -1.5}, "mean_basin_volumes_Å3": {"Pb": 21.5, "V": 6.5, "P": 2.8, "O": 14.3}}, "structure": {"cell": {"a": 5.578, "b": 9.857, "c": 8.477, "beta": 90.94}, "sites": [["Pb", "4e", 0.1277, 0.1862, 0.4272], ["V", "4e", 0.341, 0.5886, 0.4112], ["P", "4e", 0.341, 0.6091, 0.7867], ["O", "4e", 0.0855, 0.6335, 0.3308], ["O", "4e", 0.1247, 0.5748, 0.8874], ["O", "4e", 0.2599, 0.6607, 0.6201], ["O", "4e", 0.3138, 0.0721, 0.9726], ["O", "4e", 0.4823, 0.0267, 0.2722], ["O", "4e", 0.5004, 0.7197, 0.8623]], "relaxed_in": "r²SCAN", "starting_structure": "a measured one from the Crystallography Open Database"}, "ground_state": {"method": "r²SCAN", "program": "our DFT code", "energy_above_hull_meV_per_atom": 0, "magnetic_order": "none"}, "run_times": {"this_property": ["Our DFT code, r²SCAN single point with Bader charges (36 atoms, 90 k-points): 44 s on 16 vCPUs (AMD EPYC)."]}}